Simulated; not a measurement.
{"formula": "BaZnS2", "space_group": "Pnma", "property": "infrared spectrum", "method": {"name": "r²SCAN+rVV10, from the harmonic vibrations at Γ and the Born charges, with the response to a field in r²SCAN", "program": "dft", "known_error": "In our tests of r²SCAN on 200 measured infrared and Raman lines of 41 crystals, half of the frequencies were within 1.6% and nine in ten within 7%, soft ones worst, but no intensity was compared with a measurement."}, "notes": ["By symmetry, the optical modes are 8Ag + 4B1g + 8B2g + 4B3g, seen in Raman spectra alone; 7B1u + 3B2u + 7B3u, seen in infrared spectra alone; and 4Au, seen in neither.", "Only a few kinds of bond are examined in naming a mode's motion, so it may also stretch others.", "The lines are at their harmonic, transverse frequencies. Stability away from Γ wasn't calculated. Intensities are areas, averaged over directions and for a mole of the formula as it's written. A relative one has the largest as 100, and is null where symmetry forbids the line. Brackets give the direction of the field that is absorbed. Only the main shares of the kinetic energy are given.", "The remaining notes are on the crystal's structure and ground state.", "The gap in r²SCAN+rVV10 is typically 20 to 30% too narrow, by our tests."], "caution": "The crystal's structure or ground state is in some doubt; see the notes after the results.", "values": {"infrared_active_lines": 17, "strongest_line_cm-1": 169, "its_intensity_km_per_mol": 471, "total_intensity_km_per_mol": 1266, "highest_polar_longitudinal_frequency_cm-1": 370, "lines": [{"frequency_cm-1": 44, "symmetry": "Ag", "relative_intensity": null, "raman_active": true, "kinetic_energy": "Ba 83%"}, {"frequency_cm-1": 51, "symmetry": "Au", "relative_intensity": null, "raman_active": false, "kinetic_energy": "Zn 71%, S 18%"}, {"frequency_cm-1": 51, "symmetry": "B1g", "relative_intensity": null, "raman_active": true, "kinetic_energy": "Ba 85%"}, {"frequency_cm-1": 57, "symmetry": "B1u (∥ c)", "relative_intensity": 0, "raman_active": false, "kinetic_energy": "Zn 46%, S 30%, Ba 24%"}, {"frequency_cm-1": 67, "symmetry": "Ag", "relative_intensity": null, "raman_active": true, "kinetic_energy": "Zn 48%, Ba 38%"}, {"frequency_cm-1": 71, "symmetry": "B2u (∥ b)", "relative_intensity": 0, "raman_active": false, "kinetic_energy": "Zn 62%, Ba 30%"}, {"frequency_cm-1": 74, "symmetry": "B3u (∥ a)", "relative_intensity": 4, "raman_active": false, "kinetic_energy": "Zn 47%, S 31%, Ba 22%"}, {"frequency_cm-1": 81, "symmetry": "B2g", "relative_intensity": null, "raman_active": true, "kinetic_energy": "Ba 80%"}, {"frequency_cm-1": 83, "symmetry": "B3g", "relative_intensity": null, "raman_active": true, "kinetic_energy": "Ba 92%"}, {"frequency_cm-1": 85, "symmetry": "Au", "relative_intensity": null, "raman_active": false, "kinetic_energy": "Ba 86%"}, {"frequency_cm-1": 88, "symmetry": "B3u (∥ a)", "relative_intensity": 0, "raman_active": false, "kinetic_energy": "Ba 61%, Zn 21%, S 17%"}, {"frequency_cm-1": 92, "symmetry": "B1g", "relative_intensity": null, "raman_active": true, "kinetic_energy": "Zn 92%"}, {"frequency_cm-1": 92, "symmetry": "B2g", "relative_intensity": null, "raman_active": true, "kinetic_energy": "Zn 44%, Ba 44%"}, {"frequency_cm-1": 92, "symmetry": "B3g", "relative_intensity": null, "raman_active": true, "kinetic_energy": "Zn 86%"}, {"frequency_cm-1": 96, "symmetry": "B2g", "relative_intensity": null, "raman_active": true, "kinetic_energy": "Ba 48%, Zn 46%"}, {"frequency_cm-1": 106, "symmetry": "B3u (∥ a)", "relative_intensity": 5, "raman_active": false, "kinetic_energy": "Ba 50%, Zn 33%, S 17%"}, {"frequency_cm-1": 108, "symmetry": "B1u (∥ c)", "relative_intensity": 9, "raman_active": false, "kinetic_energy": "Ba 44%, Zn 37%, S 19%"}, {"frequency_cm-1": 108, "symmetry": "Ag", "relative_intensity": null, "raman_active": true, "kinetic_energy": "Zn 60%, Ba 33%"}, {"frequency_cm-1": 117, "symmetry": "B1u (∥ c)", "relative_intensity": 1, "raman_active": false, "kinetic_energy": "Ba 74%"}, {"frequency_cm-1": 137, "symmetry": "Ag", "relative_intensity": null, "raman_active": true, "kinetic_energy": "Zn 37%, Ba 36%, S 27%"}, {"frequency_cm-1": 143, "symmetry": "B2g", "relative_intensity": null, "raman_active": true, "kinetic_energy": "Zn 53%, S 25%, Ba 21%"}, {"frequency_cm-1": 160, "symmetry": "Au", "relative_intensity": null, "raman_active": false, "kinetic_energy": "S 86%", "motion": "stretches Zn–S"}, {"frequency_cm-1": 169, "symmetry": "B2u (∥ b)", "relative_intensity": 100, "raman_active": false, "kinetic_energy": "S 78%", "motion": "stretches Zn–S"}, {"frequency_cm-1": 169, "symmetry": "B3g", "relative_intensity": null, "raman_active": true, "kinetic_energy": "S 97%"}, {"frequency_cm-1": 181, "symmetry": "B1g", "relative_intensity": null, "raman_active": true, "kinetic_energy": "S 86%"}, {"frequency_cm-1": 186, "symmetry": "Ag", "relative_intensity": null, "raman_active": true, "kinetic_energy": "S 85%"}, {"frequency_cm-1": 187, "symmetry": "Au", "relative_intensity": null, "raman_active": false, "kinetic_energy": "S 96%", "motion": "stretches Zn–S"}, {"frequency_cm-1": 194, "symmetry": "B2u (∥ b)", "relative_intensity": 5, "raman_active": false, "kinetic_energy": "S 91%"}, {"frequency_cm-1": 197, "symmetry": "B3u (∥ a)", "relative_intensity": 32, "raman_active": false, "kinetic_energy": "S 88%"}, {"frequency_cm-1": 203, "symmetry": "B2g", "relative_intensity": null, "raman_active": true, "kinetic_energy": "S 92%", "motion": "stretches Zn–S"}, {"frequency_cm-1": 209, "symmetry": "B3g", "relative_intensity": null, "raman_active": true, "kinetic_energy": "S 95%", "motion": "stretches Zn–S"}, {"frequency_cm-1": 211, "symmetry": "B1g", "relative_intensity": null, "raman_active": true, "kinetic_energy": "S 92%", "motion": "stretches Zn–S"}, {"frequency_cm-1": 213, "symmetry": "Ag", "relative_intensity": null, "raman_active": true, "kinetic_energy": "S 87%"}, {"frequency_cm-1": 219, "symmetry": "B1u (∥ c)", "relative_intensity": 33, "raman_active": false, "kinetic_energy": "S 78%, Zn 19%", "motion": "stretches Zn–S"}, {"frequency_cm-1": 236, "symmetry": "B3u (∥ a)", "relative_intensity": 37, "raman_active": false, "kinetic_energy": "S 65%, Zn 35%", "motion": "stretches Zn–S"}, {"frequency_cm-1": 242, "symmetry": "B1u (∥ c)", "relative_intensity": 0, "raman_active": false, "kinetic_energy": "S 81%, Zn 16%", "motion": "stretches Zn–S"}, {"frequency_cm-1": 242, "symmetry": "B2g", "relative_intensity": null, "raman_active": true, "kinetic_energy": "S 89%"}, {"frequency_cm-1": 247, "symmetry": "B1u (∥ c)", "relative_intensity": 5, "raman_active": false, "kinetic_energy": "S 75%, Zn 24%", "motion": "stretches Zn–S"}, {"frequency_cm-1": 260, "symmetry": "B3u (∥ a)", "relative_intensity": 2, "raman_active": false, "kinetic_energy": "S 87%"}, {"frequency_cm-1": 285, "symmetry": "Ag", "relative_intensity": null, "raman_active": true, "kinetic_energy": "S 95%", "motion": "stretches Zn–S"}, {"frequency_cm-1": 286, "symmetry": "B2g", "relative_intensity": null, "raman_active": true, "kinetic_energy": "S 96%", "motion": "stretches Zn–S"}, {"frequency_cm-1": 339, "symmetry": "B1u (∥ c)", "relative_intensity": 34, "raman_active": false, "kinetic_energy": "S 79%, Zn 21%", "motion": "stretches Zn–S"}, {"frequency_cm-1": 351, "symmetry": "Ag", "relative_intensity": null, "raman_active": true, "kinetic_energy": "S 70%, Zn 30%", "motion": "stretches Zn–S"}, {"frequency_cm-1": 351, "symmetry": "B3u (∥ a)", "relative_intensity": 2, "raman_active": false, "kinetic_energy": "S 72%, Zn 28%", "motion": "stretches Zn–S"}, {"frequency_cm-1": 371, "symmetry": "B2g", "relative_intensity": null, "raman_active": true, "kinetic_energy": "S 73%, Zn 26%", "motion": "stretches Zn–S"}]}, "structure": {"cell": {"a": 6.902, "b": 4.039, "c": 14.759}, "sites": [["Ba", "4c", 0.0511, 0.25, 0.1559], ["Zn", "4c", 0.3909, 0.25, 0.9362], ["S", "4c", 0.2206, 0.25, 0.5179], ["S", "4c", 0.2723, 0.25, 0.7955]], "relaxed_in": "r²SCAN+rVV10", "starting_structure": "a calculated one from the Alexandria database"}, "ground_state": {"method": "r²SCAN+rVV10", "program": "dft", "energy_above_hull_meV_per_atom": 64, "magnetic_order": "none"}, "notes_on_the_results": {"notes": ["The Born charges, as means over directions and each element's atoms, are 2.65 for Ba, 1.88 for Zn and −2.26 for S. A line's dipole needn't follow from the mean Born charges, since their principal values run from 1.30 to 2.18 for Zn and from −2.72 to −1.90 for S.", "The remaining notes are on the crystal's structure and ground state.", "Another structure of this formula, one from OQMD in space group Pnma too but with its atoms arranged differently, lies 37 meV per atom below the crystal."]}, "run_times": {"this_property": ["r²SCAN+rVV10 finite-difference Γ-point phonons with their ground state (16 atoms, 48 k-points): 2.8 min on 16 vCPUs (Intel Xeon).", "r²SCAN DFPT permittivity and Born charges with their ground state (16 atoms, 48 k-points, further k-points of its own for the field's response): 32 s on 16 vCPUs (Intel Xeon).", "Together these used 53 vCPU-minutes."]}}